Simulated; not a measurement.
{"formula": "SrMgInGe2", "space_group": "I-4m2", "property": "Bader charges", "method": {"name": "r²SCAN, with Bader's analysis of the density", "program": "our DFT code", "known_error": "In our tests on over 100 crystals, our DFT code's and VASP's mean charges of an element differed by 0.01 e in the median, and by about 0.3 e at most, in perchlorates, where our DFT code's match a calculation with all the electrons."}, "notes": ["A Bader charge is not an oxidation state: in a salt it's usually smaller, and in an alloy it also counts how the atoms share the space.", "Our own script averages the atoms' charges, and gives any maximum of the density on a bond between two like atoms of a non-metal or metalloid to those atoms.", "Electrons between the atoms, as in an electride, count as an atom's unless the density has a maximum there."], "values": {"mean_charges_e": {"Sr": 1.4, "Mg": 1.54, "In": -0.25, "Ge": -1.34}, "mean_basin_volumes_Å3": {"Sr": 20.6, "Mg": 7.1, "In": 28.2, "Ge": 32.6}}, "structure": {"cell": {"a": 4.435, "c": 12.303}, "sites": [["Sr", "2a", 0, 0, 0], ["Mg", "2c", 0, 0.5, 0.25], ["In", "2d", 0, 0.5, 0.75], ["Ge", "4e", 0, 0, 0.3909]], "relaxed_in": "r²SCAN", "starting_structure": "a calculated one from the Alexandria database"}, "ground_state": {"method": "r²SCAN", "program": "our DFT code", "energy_above_hull_meV_per_atom": 31, "magnetic_order": "none"}, "run_times": {"this_property": ["Our DFT code, r²SCAN single point with Bader charges (5 atoms, 800 k-points): 14 s on 4 vCPUs (AMD EPYC)."]}}